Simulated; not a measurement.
{"material": "amorphous Zr₀.₉Hf₀.₁O₂ on 3C-SiC", "family": "amorphous insulators on silicon, germanium and other cubic channels", "design": {"channel": "3C-SiC", "host": "Zr", "guest": "Hf", "share": 0.1, "nitrogen": 0}, "what": "one periodic stack of amorphous Zr₀.₉Hf₀.₁O₂ and 3C-SiC(001), with two interfaces", "formula": "Hf3Zr24C60O74Si70", "method": "A stack is periodic, with two abrupt interfaces on 3C-SiC(001), and has no native oxide, interlayer, hydrogen or fixed charge. Both of the channel's faces end in Si. The insulator has just enough extra anions to take the electrons of the faces' cut bonds. The insulator was melted and quenched between the faces by the learned potential PET-MAD, with every mass set to 25 u, under restraints that keep the channel whole, its back bonds free of anions, the anions apart and the film unpolarised. Then r²SCAN relaxed it for up to about eight steps at one k-point, with the channel's inner planes held, and lined up the two sides by the potentials at their atoms. The insulator's edges are medians over 6 cells of the glass alone, which PET-MAD quenched and r²SCAN relaxed. They are from PBE0 with 1/ε∞ of exact exchange, in one snapshot of PET-MAD's zero-point and 300 K vibrations. The channel's edges are HSE06's at r²SCAN's lattice, with the valence edge raised as spin–orbit coupling raises r²SCAN's. The code is our DFT code, but for the channel's lattice and spin–orbit shift and the glass's ε∞, which are VASP's.", "check_against_measurements": {"summary": "This method failed its check, against internal photoemission from one group on 12 channels and photoemission from seven groups on silicon. Between channels, a change in the insulator's conduction edge over the channel's valence edge was 0.68 eV off (root mean square), where 0.5 was allowed and predicting no change gives 0.70. A change of insulator was 0.69 eV off for electrons, against 0.64, and 0.87 for holes, against 0.92. Without silica, both were about twice as far off as predicting no change. Against internal photoemission, the conduction edges of insulators other than silica lay 0.5 eV too low on silicon, on average, and 0.5 eV too high on germanium. Barriers for holes were 0.7 eV too high on average, and Al₂O₃'s and HfO₂'s on silicon 0.9 to 2.3 eV too high. Nine of the alloy channels weren't compared, SiGe among them. The channel's gap, which the barrier for electrons subtracts, is unchecked, as are the density, the permittivity and the bonds.", "properties": {}}, "caveats": ["The potential feels no long-range field, and it sets where the ions near the interface end up, and so the interface's dipole. Melting eight pairs again in r²SCAN moved their mean barriers by up to 0.7 eV, and the standard errors leave that out.", "A stack has a gap if r²SCAN gives it over 0.3 eV at its one k-point. The others are averaged in, and the mean is unsound if they are the majority.", "By our own rule, a cell is partly crystallised if its cations' strongest Bragg peak is over half a perfect crystal's. Glassy ones have 0.15 to 0.4 of it, and some lie between.", "The hybrid's gaps of these glasses can miss those of real films by about 2 eV either way. Silica's is 9.9 eV against a measured 8.9 (Afanas'ev and Stesmans, 2000)."], "this_stack": {"electron_barrier_ev": 2.018, "hole_barrier_ev": 1.335, "r2scan_gap_at_one_k_point_ev": 2.651}, "mean_of_all_stacks": {"electron_barrier_ev": 2.061, "hole_barrier_ev": 1.294, "percent_with_a_gap": 100.0}, "partly_crystallised": false, "strongest_bragg_peak_of_the_cations": 0.499, "mean_atom_of_the_channel_faces": {"bonds_to_insulator_anions": 2.0, "bonds_to_insulator_cations": 0.0, "bonds_along_the_face": 0.0, "share_with_under_four_bonds": 0.0}, "largest_force_left_ev_angstrom": 0.108, "quench_ps": 13.8, "structure_from_learned_potential": {"lattice_angstrom": [[8.708, 4.354, 0.0], [-4.354, 8.708, 0.0], [0.0, 0.0, 29.702]], "sites_fractional": [["Si", 0.0139, 0.0053, 0.4366], ["Si", 0.2972, 0.1001, 0.4368], ["Si", 0.2281, 0.4086, 0.4435], ["Si", 0.5123, 0.505, 0.437], ["Si", 0.3732, 0.7855, 0.4447], ["Si", 0.7241, 0.9203, 0.4416], ["Si", 0.5788, 0.194, 0.4339], ["Si", 0.8734, 0.2818, 0.4449], ["Si", 0.7991, 0.6005, 0.4391], ["Si", 0.086, 0.6953, 0.4373], ["C", 0.2497, 0.2546, 0.4035], ["C", 0.3488, 0.9436, 0.4051], ["C", 0.4481, 0.6536, 0.4037], ["C", 0.5489, 0.3515, 0.4007], ["C", 0.6506, 0.0493, 0.4007], ["C", 0.7488, 0.7565, 0.4059], ["C", 0.8501, 0.4432, 0.4067], ["C", 0.9486, 0.1535, 0.4033], ["C", 0.0489, 0.8502, 0.4017], ["C", 0.1507, 0.5453, 0.4044], ["Si", 0.0993, 0.2047, 0.3669], ["Si", 0.2006, 0.8982, 0.3661], ["Si", 0.2995, 0.5997, 0.3666], ["Si", 0.3981, 0.3013, 0.3653], ["Si", 0.4987, 0.9949, 0.3667], ["Si", 0.5982, 0.7048, 0.3677], ["Si", 0.7012, 0.3986, 0.3662], ["Si", 0.8003, 0.101, 0.3653], ["Si", 0.8984, 0.8014, 0.3662], ["Si", 0.0009, 0.4945, 0.368], ["C", 0.15, 0.05, 0.3298], ["C", 0.45, 0.15, 0.3298], ["C", 0.35, 0.45, 0.3298], ["C", 0.65, 0.55, 0.3298], ["C", 0.55, 0.85, 0.3298], ["C", 0.85, 0.95, 0.3298], ["C", 0.75, 0.25, 0.3298], ["C", 0.05, 0.35, 0.3298], ["C", 0.95, 0.65, 0.3298], ["C", 0.25, 0.75, 0.3298], ["Si", 0.0, 0.0, 0.2932], ["Si", 0.3, 0.1, 0.2932], ["Si", 0.2, 0.4, 0.2932], ["Si", 0.5, 0.5, 0.2932], ["Si", 0.4, 0.8, 0.2932], ["Si", 0.7, 0.9, 0.2932], ["Si", 0.6, 0.2, 0.2932], ["Si", 0.9, 0.3, 0.2932], ["Si", 0.8, 0.6, 0.2932], ["Si", 0.1, 0.7, 0.2932], ["C", 0.25, 0.25, 0.2565], ["C", 0.35, 0.95, 0.2565], ["C", 0.45, 0.65, 0.2565], ["C", 0.55, 0.35, 0.2565], ["C", 0.65, 0.05, 0.2565], ["C", 0.75, 0.75, 0.2565], ["C", 0.85, 0.45, 0.2565], ["C", 0.95, 0.15, 0.2565], ["C", 0.05, 0.85, 0.2565], ["C", 0.15, 0.55, 0.2565], ["Si", 0.1, 0.2, 0.2199], ["Si", 0.2, 0.9, 0.2199], ["Si", 0.3, 0.6, 0.2199], ["Si", 0.4, 0.3, 0.2199], ["Si", 0.5, 1.0, 0.2199], ["Si", 0.6, 0.7, 0.2199], ["Si", 0.7, 0.4, 0.2199], ["Si", 0.8, 0.1, 0.2199], ["Si", 0.9, 0.8, 0.2199], ["Si", 1.0, 0.5, 0.2199], ["C", 0.15, 0.05, 0.1832], ["C", 0.45, 0.15, 0.1832], ["C", 0.35, 0.45, 0.1832], ["C", 0.65, 0.55, 0.1832], ["C", 0.55, 0.85, 0.1832], ["C", 0.85, 0.95, 0.1832], ["C", 0.75, 0.25, 0.1832], ["C", 0.05, 0.35, 0.1832], ["C", 0.95, 0.65, 0.1832], ["C", 0.25, 0.75, 0.1832], ["Si", 0.0, 0.0, 0.1466], ["Si", 0.3, 0.1, 0.1466], ["Si", 0.2, 0.4, 0.1466], ["Si", 0.5, 0.5, 0.1466], ["Si", 0.4, 0.8, 0.1466], ["Si", 0.7, 0.9, 0.1466], ["Si", 0.6, 0.2, 0.1466], ["Si", 0.9, 0.3, 0.1466], ["Si", 0.8, 0.6, 0.1466], ["Si", 0.1, 0.7, 0.1466], ["C", 0.25, 0.25, 0.1099], ["C", 0.35, 0.95, 0.1099], ["C", 0.45, 0.65, 0.1099], ["C", 0.55, 0.35, 0.1099], ["C", 0.65, 0.05, 0.1099], ["C", 0.75, 0.75, 0.1099], ["C", 0.85, 0.45, 0.1099], ["C", 0.95, 0.15, 0.1099], ["C", 0.05, 0.85, 0.1099], ["C", 0.15, 0.55, 0.1099], ["Si", 0.0979, 0.2058, 0.0754], ["Si", 0.1965, 0.9008, 0.0721], ["Si", 0.301, 0.6033, 0.0704], ["Si", 0.4022, 0.3008, 0.0743], ["Si", 0.4995, 0.9978, 0.0743], ["Si", 0.5955, 0.6978, 0.0716], ["Si", 0.6983, 0.3995, 0.0732], ["Si", 0.7998, 0.1, 0.0743], ["Si", 0.9027, 0.8005, 0.0719], ["Si", 0.0005, 0.5049, 0.0726], ["C", 0.147, 0.0604, 0.0398], ["C", 0.4512, 0.1493, 0.0394], ["C", 0.3559, 0.4477, 0.0351], ["C", 0.6447, 0.5447, 0.0334], ["C", 0.5454, 0.8499, 0.0353], ["C", 0.8494, 0.9524, 0.0367], ["C", 0.7499, 0.2487, 0.0373], ["C", 0.0481, 0.3532, 0.0378], ["C", 0.9527, 0.6531, 0.032], ["C", 0.2444, 0.7547, 0.0304], ["Si", 0.9949, 0.0271, 0.0042], ["Si", 0.2953, 0.1151, 0.005], ["Si", 0.2017, 0.3938, 0.0031], ["Si", 0.5057, 0.4686, 0.9942], ["Si", 0.3885, 0.834, 0.997], ["Si", 0.7008, 0.8942, 0.0008], ["Si", 0.605, 0.179, 0.0033], ["Si", 0.8962, 0.3095, 0.0017], ["Si", 0.7969, 0.6005, 0.0], ["Si", 0.1008, 0.684, 0.9874], ["O", 0.1474, 0.377, 0.4888], ["O", 0.5445, 0.0999, 0.5472], ["O", 0.3543, 0.7749, 0.7729], ["Zr", 0.5433, 0.3574, 0.8952], ["Zr", 0.4887, 0.2382, 0.5972], ["Zr", 0.952, 0.376, 0.7484], ["O", 0.731, 0.9106, 0.6515], ["O", 0.683, 0.3627, 0.8339], ["O", 0.5016, 0.54, 0.8585], ["O", 0.2656, 0.037, 0.7083], ["O", 0.0861, 0.8648, 0.752], ["O", 0.9131, 0.7475, 0.6033], ["O", 0.254, 0.3643, 0.7919], ["O", 0.3695, 0.2687, 0.879], ["O", 0.9449, 0.1354, 0.5726], ["O", 0.8306, 0.634, 0.8517], ["Zr", 0.1051, 0.2725, 0.546], ["Zr", 0.7609, 0.8602, 0.8487], ["O", 0.7601, 0.0464, 0.8228], ["O", 0.849, 0.9228, 0.9036], ["O", 0.6005, 0.6153, 0.6852], ["Zr", 0.5273, 0.8857, 0.5463], ["O", 0.7064, 0.2752, 0.5732], ["Zr", 0.6298, 0.4062, 0.7156], ["O", 0.5653, 0.8046, 0.8608], ["Zr", 0.381, 0.6013, 0.6437], ["O", 0.795, 0.5148, 0.6198], ["O", 0.5104, 0.5559, 0.7661], ["Zr", 0.9023, 0.9546, 0.6116], ["O", 0.3019, 0.5413, 0.705], ["Zr", 0.7556, 0.1216, 0.5294], ["O", 0.4389, 0.1523, 0.462], ["O", 0.3778, 0.4573, 0.465], ["O", 0.0542, 0.5754, 0.7681], ["Zr", 0.713, 0.7005, 0.6316], ["O", 0.2833, 0.2294, 0.5724], ["O", 0.9436, 0.6493, 0.4649], ["O", 0.4879, 0.5187, 0.9422], ["O", 0.0231, 0.4038, 0.5891], ["Zr", 0.1802, 0.2662, 0.8514], ["O", 0.4574, 0.7884, 0.4905], ["O", 0.6658, 0.2782, 0.6609], ["Hf", 0.7077, 0.0767, 0.6998], ["O", 0.5668, 0.9693, 0.7327], ["O", 0.0922, 0.4267, 0.882], ["Zr", 0.8498, 0.3074, 0.6228], ["Zr", 0.2825, 0.5597, 0.7704], ["O", 0.7823, 0.5095, 0.756], ["O", 0.3409, 0.984, 0.9753], ["Zr", 0.2089, 0.8792, 0.8091], ["O", 0.0987, 0.9534, 0.6445], ["O", 0.8776, 0.9638, 0.4658], ["O", 0.9748, 0.3015, 0.8123], ["O", 0.6411, 0.9583, 0.4862], ["Zr", 0.3034, 0.1944, 0.7487], ["O", 0.0557, 0.9148, 0.9702], ["O", 0.0133, 0.8301, 0.839], ["O", 0.7109, 0.2381, 0.4648], ["O", 0.746, 0.7472, 0.9746], ["O", 0.964, 0.4144, 0.6782], ["O", 0.929, 0.2483, 0.4954], ["O", 0.6499, 0.0385, 0.9756], ["O", 0.4512, 0.4314, 0.6186], ["Zr", 0.0466, 0.0319, 0.7068], ["Zr", 0.5265, 0.7731, 0.7339], ["O", 0.2478, 0.2523, 0.9758], ["O", 0.4817, 0.2806, 0.7335], ["O", 0.7101, 0.2387, 0.9065], ["Hf", 0.664, 0.5579, 0.8145], ["O", 0.5511, 0.3104, 0.9736], ["O", 0.2201, 0.7436, 0.4653], ["O", 0.1541, 0.0556, 0.465], ["Zr", 0.3189, 0.9554, 0.6424], ["Zr", 0.9124, 0.7385, 0.7492], ["O", 0.162, 0.5285, 0.9743], ["O", 0.3513, 0.9147, 0.5786], ["O", 0.0422, 0.1244, 0.8778], ["O", 0.4669, 0.098, 0.6443], ["O", 0.7542, 0.941, 0.5627], ["O", 0.5518, 0.7196, 0.5923], ["O", 0.0649, 0.7069, 0.9297], ["O", 0.7772, 0.2533, 0.7366], ["O", 0.41, 0.7992, 0.6742], ["Zr", 0.0074, 0.5793, 0.6347], ["O", 0.2499, 0.0858, 0.8046], ["O", 0.7141, 0.7579, 0.7792], ["Zr", 0.4062, 0.7107, 0.8868], ["O", 0.6546, 0.5505, 0.4646], ["O", 0.4134, 0.7558, 0.9508], ["Hf", 0.0534, 0.9312, 0.9025], ["O", 0.9059, 0.6915, 0.6872], ["O", 0.9468, 0.1673, 0.9757], ["Zr", 0.0381, 0.6127, 0.8679], ["O", 0.1976, 0.6368, 0.62], ["O", 0.8471, 0.453, 0.9739], ["O", 0.0965, 0.2229, 0.7297], ["O", 0.8602, 0.9608, 0.7298], ["O", 0.8934, 0.1225, 0.6602], ["Zr", 0.828, 0.208, 0.8536], ["O", 0.2332, 0.6493, 0.8394], ["O", 0.2545, 0.8848, 0.8773]]}, "structure_after_r2scan": {"lattice_angstrom": [[8.708, 4.354, 0.0], [-4.354, 8.708, 0.0], [0.0, 0.0, 29.702]], "sites_fractional": [["Si", 0.0167, 0.0049, 0.4365], ["Si", 0.3002, 0.0999, 0.437], ["Si", 0.2283, 0.4099, 0.4431], ["Si", 0.5129, 0.505, 0.4372], ["Si", 0.3754, 0.7851, 0.4443], ["Si", 0.7268, 0.9197, 0.4422], ["Si", 0.5822, 0.1942, 0.4351], ["Si", 0.8766, 0.2801, 0.4459], ["Si", 0.8006, 0.6001, 0.4392], ["Si", 0.0884, 0.6954, 0.4375], ["C", 0.2514, 0.2545, 0.404], ["C", 0.3503, 0.9437, 0.4051], ["C", 0.4491, 0.6529, 0.4036], ["C", 0.5504, 0.3507, 0.4015], ["C", 0.6518, 0.0489, 0.4017], ["C", 0.75, 0.7565, 0.4061], ["C", 0.8515, 0.4419, 0.4072], ["C", 0.9503, 0.1533, 0.4037], ["C", 0.0507, 0.8499, 0.4018], ["C", 0.1517, 0.546, 0.4042], ["Si", 0.1004, 0.2048, 0.3671], ["Si", 0.2017, 0.8983, 0.3662], ["Si", 0.3002, 0.5999, 0.3666], ["Si", 0.3994, 0.3015, 0.3657], ["Si", 0.5001, 0.9954, 0.367], ["Si", 0.599, 0.7047, 0.3678], ["Si", 0.702, 0.3981, 0.3667], ["Si", 0.8009, 0.1011, 0.3657], ["Si", 0.8994, 0.8017, 0.3664], ["Si", 0.0014, 0.4946, 0.3682], ["C", 0.15, 0.05, 0.3298], ["C", 0.45, 0.15, 0.3298], ["C", 0.35, 0.45, 0.3298], ["C", 0.65, 0.55, 0.3298], ["C", 0.55, 0.85, 0.3298], ["C", 0.85, 0.95, 0.3298], ["C", 0.75, 0.25, 0.3298], ["C", 0.05, 0.35, 0.3298], ["C", 0.95, 0.65, 0.3298], ["C", 0.25, 0.75, 0.3298], ["Si", 0.0, 0.0, 0.2932], ["Si", 0.3, 0.1, 0.2932], ["Si", 0.2, 0.4, 0.2932], ["Si", 0.5, 0.5, 0.2932], ["Si", 0.4, 0.8, 0.2932], ["Si", 0.7, 0.9, 0.2932], ["Si", 0.6, 0.2, 0.2932], ["Si", 0.9, 0.3, 0.2932], ["Si", 0.8, 0.6, 0.2932], ["Si", 0.1, 0.7, 0.2932], ["C", 0.25, 0.25, 0.2565], ["C", 0.35, 0.95, 0.2565], ["C", 0.45, 0.65, 0.2565], ["C", 0.55, 0.35, 0.2565], ["C", 0.65, 0.05, 0.2565], ["C", 0.75, 0.75, 0.2565], ["C", 0.85, 0.45, 0.2565], ["C", 0.95, 0.15, 0.2565], ["C", 0.05, 0.85, 0.2565], ["C", 0.15, 0.55, 0.2565], ["Si", 0.1, 0.2, 0.2199], ["Si", 0.2, 0.9, 0.2199], ["Si", 0.3, 0.6, 0.2199], ["Si", 0.4, 0.3, 0.2199], ["Si", 0.5, 1.0, 0.2199], ["Si", 0.6, 0.7, 0.2199], ["Si", 0.7, 0.4, 0.2199], ["Si", 0.8, 0.1, 0.2199], ["Si", 0.9, 0.8, 0.2199], ["Si", 1.0, 0.5, 0.2199], ["C", 0.15, 0.05, 0.1832], ["C", 0.45, 0.15, 0.1832], ["C", 0.35, 0.45, 0.1832], ["C", 0.65, 0.55, 0.1832], ["C", 0.55, 0.85, 0.1832], ["C", 0.85, 0.95, 0.1832], ["C", 0.75, 0.25, 0.1832], ["C", 0.05, 0.35, 0.1832], ["C", 0.95, 0.65, 0.1832], ["C", 0.25, 0.75, 0.1832], ["Si", 0.0, 0.0, 0.1466], ["Si", 0.3, 0.1, 0.1466], ["Si", 0.2, 0.4, 0.1466], ["Si", 0.5, 0.5, 0.1466], ["Si", 0.4, 0.8, 0.1466], ["Si", 0.7, 0.9, 0.1466], ["Si", 0.6, 0.2, 0.1466], ["Si", 0.9, 0.3, 0.1466], ["Si", 0.8, 0.6, 0.1466], ["Si", 0.1, 0.7, 0.1466], ["C", 0.25, 0.25, 0.1099], ["C", 0.35, 0.95, 0.1099], ["C", 0.45, 0.65, 0.1099], ["C", 0.55, 0.35, 0.1099], ["C", 0.65, 0.05, 0.1099], ["C", 0.75, 0.75, 0.1099], ["C", 0.85, 0.45, 0.1099], ["C", 0.95, 0.15, 0.1099], ["C", 0.05, 0.85, 0.1099], ["C", 0.15, 0.55, 0.1099], ["Si", 0.0984, 0.2035, 0.0751], ["Si", 0.1966, 0.8994, 0.0723], ["Si", 0.301, 0.6024, 0.0702], ["Si", 0.403, 0.3004, 0.0738], ["Si", 0.4997, 0.9975, 0.0743], ["Si", 0.596, 0.697, 0.0718], ["Si", 0.6982, 0.3989, 0.0728], ["Si", 0.8003, 0.0991, 0.0743], ["Si", 0.903, 0.7991, 0.0719], ["Si", 0.001, 0.5035, 0.0724], ["C", 0.1475, 0.0576, 0.0396], ["C", 0.4514, 0.1481, 0.0392], ["C", 0.358, 0.447, 0.0344], ["C", 0.6447, 0.5447, 0.033], ["C", 0.5457, 0.8488, 0.0363], ["C", 0.8494, 0.9509, 0.0371], ["C", 0.7505, 0.2474, 0.0376], ["C", 0.0488, 0.3508, 0.038], ["C", 0.9528, 0.6512, 0.0325], ["C", 0.2427, 0.7527, 0.0318], ["Si", 0.9957, 0.0215, 0.004], ["Si", 0.2965, 0.1104, 0.0048], ["Si", 0.2027, 0.3908, 0.0034], ["Si", 0.5078, 0.4697, 0.9928], ["Si", 0.3881, 0.8283, 0.9992], ["Si", 0.7004, 0.8926, 0.0019], ["Si", 0.606, 0.1779, 0.0037], ["Si", 0.8974, 0.3059, 0.0019], ["Si", 0.7985, 0.5991, 0.0003], ["Si", 0.0994, 0.6821, 0.9875], ["O", 0.1439, 0.3828, 0.4882], ["O", 0.5623, 0.0834, 0.5547], ["O", 0.3975, 0.7543, 0.7825], ["Zr", 0.5639, 0.3366, 0.8957], ["Zr", 0.494, 0.2322, 0.5989], ["Zr", 0.9706, 0.3424, 0.7546], ["O", 0.756, 0.882, 0.6549], ["O", 0.7063, 0.3323, 0.8384], ["O", 0.5081, 0.5164, 0.8517], ["O", 0.2906, 0.0058, 0.7122], ["O", 0.1212, 0.8315, 0.7557], ["O", 0.9251, 0.7139, 0.6086], ["O", 0.2772, 0.3327, 0.7969], ["O", 0.3919, 0.2448, 0.8824], ["O", 0.9658, 0.1266, 0.5755], ["O", 0.8302, 0.6132, 0.8579], ["Zr", 0.1112, 0.2758, 0.5452], ["Zr", 0.7629, 0.8373, 0.8514], ["O", 0.7548, 0.0212, 0.8235], ["O", 0.8626, 0.9401, 0.8987], ["O", 0.6147, 0.6081, 0.6897], ["Zr", 0.5463, 0.8684, 0.5458], ["O", 0.7246, 0.2679, 0.576], ["Zr", 0.6511, 0.3816, 0.7061], ["O", 0.5754, 0.791, 0.8716], ["Zr", 0.3827, 0.565, 0.6661], ["O", 0.7952, 0.4746, 0.6394], ["O", 0.5443, 0.5325, 0.7657], ["Zr", 0.9223, 0.927, 0.6133], ["O", 0.2963, 0.5237, 0.724], ["Zr", 0.7692, 0.1152, 0.532], ["O", 0.4422, 0.1498, 0.4631], ["O", 0.378, 0.4574, 0.4651], ["O", 0.0344, 0.5465, 0.7907], ["Zr", 0.7271, 0.674, 0.6337], ["O", 0.3005, 0.2557, 0.5691], ["O", 0.9454, 0.6491, 0.4647], ["O", 0.5, 0.5124, 0.9383], ["O", 0.0211, 0.3959, 0.5899], ["Zr", 0.2007, 0.2384, 0.8557], ["O", 0.4633, 0.7874, 0.4895], ["O", 0.6892, 0.216, 0.6617], ["Hf", 0.7451, 0.0493, 0.7053], ["O", 0.5874, 0.9548, 0.7332], ["O", 0.1134, 0.4048, 0.8823], ["Zr", 0.8714, 0.2742, 0.6265], ["Zr", 0.3507, 0.5249, 0.7893], ["O", 0.798, 0.476, 0.7544], ["O", 0.3413, 0.9765, 0.9759], ["Zr", 0.2395, 0.8552, 0.8126], ["O", 0.1219, 0.9188, 0.6464], ["O", 0.8816, 0.9631, 0.466], ["O", 0.9868, 0.2544, 0.8162], ["O", 0.651, 0.9555, 0.4886], ["Zr", 0.3306, 0.1689, 0.7508], ["O", 0.052, 0.9012, 0.9715], ["O", 0.0292, 0.8039, 0.8403], ["O", 0.7148, 0.2358, 0.4666], ["O", 0.7477, 0.7471, 0.9752], ["O", 0.9984, 0.3759, 0.6818], ["O", 0.9337, 0.2445, 0.4967], ["O", 0.649, 0.0359, 0.9769], ["O", 0.493, 0.4033, 0.6449], ["Zr", 0.0779, 0.0001, 0.7102], ["Zr", 0.5554, 0.7582, 0.7389], ["O", 0.249, 0.2488, 0.9763], ["O", 0.5016, 0.2704, 0.7337], ["O", 0.724, 0.2149, 0.9108], ["Hf", 0.6957, 0.5175, 0.8137], ["O", 0.5552, 0.3101, 0.9735], ["O", 0.2226, 0.7435, 0.4655], ["O", 0.1569, 0.0554, 0.4652], ["Zr", 0.3336, 0.9238, 0.6441], ["Zr", 0.9417, 0.7181, 0.7571], ["O", 0.1637, 0.5264, 0.9756], ["O", 0.3742, 0.8826, 0.5812], ["O", 0.071, 0.0994, 0.8835], ["O", 0.4336, 0.0999, 0.6421], ["O", 0.7823, 0.9318, 0.5638], ["O", 0.6017, 0.704, 0.5851], ["O", 0.0636, 0.6942, 0.9296], ["O", 0.8028, 0.227, 0.7375], ["O", 0.4222, 0.7707, 0.6796], ["Zr", 0.0243, 0.5482, 0.643], ["O", 0.2805, 0.059, 0.8077], ["O", 0.7357, 0.7368, 0.7836], ["Zr", 0.4211, 0.683, 0.8925], ["O", 0.6559, 0.5508, 0.4646], ["O", 0.4142, 0.7354, 0.9565], ["Hf", 0.0691, 0.9002, 0.9035], ["O", 0.9484, 0.6627, 0.6959], ["O", 0.9484, 0.163, 0.9765], ["Zr", 0.0436, 0.5813, 0.8618], ["O", 0.2184, 0.5936, 0.6306], ["O", 0.8475, 0.4503, 0.9747], ["O", 0.1211, 0.1904, 0.7347], ["O", 0.893, 0.9327, 0.7361], ["O", 0.9266, 0.0884, 0.6629], ["Zr", 0.8484, 0.1553, 0.8619], ["O", 0.256, 0.628, 0.8437], ["O", 0.2701, 0.8602, 0.8812]]}, "definitions": "The barrier for holes is the channel's valence edge less the insulator's, and that for electrons is the insulator's conduction edge less the channel's. By our own rule, the glass's valence edge passes over one filled level for every 20 anions, which in oxides usually puts it 0.2 to 0.7 eV under the highest, and with nitrogen can put it further. Its conduction edge passes over up to as many empty levels that are spread over fewer than ten atoms.", "run_times": ["r²SCAN and HSE06 on the channel's crystal in our DFT code (8 atoms): 9 s on 16 vCPUs (AMD EPYC).", "melt, quench and vibrations of the glass with PET-MAD, 6 runs (99 atoms): 2,124 to 2,845 s each on 4 vCPUs (AMD EPYC).", "r²SCAN relaxation of the glass in our DFT code, 6 runs (99 atoms): 138 to 307 s each on 16 vCPUs (AMD EPYC).", "levels of the glass in our DFT code, once with HSE06 and twice with dielectric-dependent PBE0, 6 runs (99 atoms): 221 to 571 s each on 16 vCPUs (AMD EPYC, Intel Xeon).", "melt and quench of the insulator on the channel with PET-MAD, 10 runs (231 atoms): 583 to 1,008 s each on 16 vCPUs (AMD EPYC, Intel Xeon).", "r²SCAN relaxation of the stack in our DFT code, 10 runs (231 atoms): 74 to 255 s each on 16 vCPUs (AMD EPYC, Intel Xeon)."]}